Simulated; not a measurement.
{"compound": "Bi(O2CCF3)3", "formula": "C6BiF9O6", "g_per_mol": 548.0, "ligands_with_charges_guessed_from_their_bond_lengths": {"O2CCF3": "FC(F)(F)C(=O)[O-], bound 2 by 1 O, 1 by 2 O"}, "crystal": "The start is a measured structure (at 173 K, Alexander S. Filatov et al., 2012, doi:10.1021/ic202089p; COD 4327869). As it's used here, it's in P2_1/c and is made of molecules that are joined by long bonds, with 4 C6BiF9O6 in a primitive cell.", "method": "Plane-wave PAW DFT in VASP 6.6.1, at 520 eV, without spin–orbit coupling. rev-vdW-DF2 relaxed the crystal, with its cell and in its starting symmetry unless a mode at Γ proved clearly unstable, and the free molecule. r²SCAN-D4, r²SCAN+rVV10 and, in all but the dearest crystals, PBE0-D4 are single points on those structures. The compound is taken to stay this crystal and to evaporate whole: melting, other crystal forms, the loss of a ligand and decomposition weren't calculated, so a value doesn't show that it can be sublimed. Each molecule is in a cube that keeps it over 9 Å from its images, with a dipole correction. The crystal's k-mesh is 2×2×1 for its energies, in a primitive cell of 8.6×8.7×15.4 Å. PBE0's exact exchange is cut off at 7 Å in both phases. No larger or smaller molecule was tried in the vapour. Every method shares rev-vdW-DF2's harmonic vibrations. The crystal has no thermal expansion or disorder, which overstates the entropy of sublimation and the pressure. The gas is ideal, with one conformer and any mirror image. Above its melting point the real pressure is the liquid's, which is lower. The vibrations come from finite differences, of 0.007 Å in the gas and 0.007 Å in the crystal, in a cell of 176 atoms at one k-point, with Phonopy and no dipole–dipole correction. Imaginary modes count as real, and none as under 8 cm⁻¹. By our own approximation, each group that can turn has a weak further spring, so that its entropy tends to a free rotor's and doesn't grow without limit.", "known_errors": ["In a check against measurements, rev-vdW-DF2 met our marks for enthalpies and temperatures, but missed our mark for changes between like compounds. They're mostly halides, carbonyls, cyclopentadienyls and β-diketonates, with no amide or alkoxide. Some vibrations, single points and gases' shapes were redone after its first scores.", "On 69 measured crystals the enthalpy's mean error was 13% in rev-vdW-DF2, 13% in r²SCAN-D4, 19% in r²SCAN+rVV10 and 11% in PBE0-D4, with biases of +8%, +3%, +17% and +3%. Part of that is the measurements', as two of one compound differ by 13% on average, in the 39 that have several. In rev-vdW-DF2 the change between 92 like pairs was off by 14 kJ/mol (81% of its mean size), with the right sign in 40 of the 53 changes of 10 kJ/mol or more.", "On 29, the kelvins at which a measured pressure is reached were off by 8%, 12%, 8% and 12%, in that order of methods, and the pressures by a mean 1.0, 1.6, 1.0 and 1.7 powers of ten. For the 16 metal-organics, hypothetical packings included, log10 of the calculated pressure over the measured one averaged +1.2, +1.9, +0.1 and +2.4, and 9 M(acac)3's entropies of sublimation were 12 to 20% too high, which r²SCAN+rVV10's high enthalpies offset.", "Hypothetical packings were off by 24% in 25 enthalpies and 15% in 6 temperatures, in rev-vdW-DF2. The worst temperature, ZrBr4's, was off by -44%.", "A second DFT program, our DFT code, repeated 44 early crystals' static energies on the same structures. It differed by a mean 1.5% in r²SCAN+rVV10, but was always lower in rev-vdW-DF2: by 4 to 7% for compounds with carbon, and by up to 18% for halides.", "In small crystals, 680 eV (six tested) or finer grids (five) moved the static energies by 0.6% at most. Another 3 Å on the least vacuum and the mesh's least repeat (eleven) moved them by up to 0.3%, or 2% in SbI3. A larger cell for the vibrations moved six crystals' entropies by up to 1.6%, and their lowest optical modes by up to 7%, but in 39 whose first cell had forces of over 0.04 eV/Å it moved the entropy by up to 6%, and in 17 of those a low mode by 10 to 58%. ", "For a random 30 early molecules of over 35 atoms, a longer search of the gas's shapes, from another seed, gained at most 0.6 kJ/mol (0.3% of the static energy). "], "spin": {"net_unpaired_electrons": "0", "about": "No other spin of the crystal's own molecule was calculated."}, "sublimation": [{"change": "Bi(O2CCF3)3, crystal → Bi(O2CCF3)3, gas", "static_energy_kJ_per_mol": {"rev-vdW-DF2": 155.8, "r²SCAN-D4": 165.5, "r²SCAN+rVV10": 186.8, "PBE0-D4": 161.6, "range": "31.0 kJ/mol, 19% of their mean size"}, "enthalpy_at_298_K_kJ_per_mol": {"rev-vdW-DF2": 150.2, "r²SCAN-D4": 159.9, "r²SCAN+rVV10": 181.2, "PBE0-D4": 156.0, "range": "31.0 kJ/mol, 19% of their mean size"}, "entropy_at_298_K_and_1_bar_J_per_mol_K": 256, "zero_point_change_kJ_per_mol": -2.1}], "vapour_pressure_over_the_crystal": {"°C": [25, 175, 225, 275], "log10_Pa": {"r²SCAN-D4": [-9.6, -0.3, 1.5, 3.0], "r²SCAN+rVV10": [-13.4, -2.8, 0.9], "PBE0-D4": [-8.9, 0.1, 1.9, 3.3]}, "K_at_which_it_is_133_Pa_(1_Torr)": {"rev-vdW-DF2": 486, "r²SCAN-D4": 519, "r²SCAN+rVV10": 591, "PBE0-D4": 506, "range": "105 K, 20% of their mean size"}}, "parts_of_the_first_static_energy_kJ_per_mol": {"parting_the_rigid_molecules_in_rev-vdW-DF2": 321.7, "their_relaxing_in_the_gas_in_rev-vdW-DF2": -166.0, "the_D4_term_of_r²SCAN-D4": 59.9, "the_D4_term_of_PBE0-D4": 109.9}, "in_rev-vdW-DF2": {"crystal": {"density_g_per_cm3": 3.146, "short_contacts_between_molecules_Å": {"F···C": 2.98, "O···C": 3.11, "F···O": 2.83, "Bi···O": 2.41}, "lowest_optical_modes_at_Γ_cm-1": "14 18 19 24 26 26 29 31 32 33 35 37", "space_group": "P2_1/c", "hall_symbol": "-P 2ybc", "cell_Å_and_degrees": [8.749, 8.604, 15.371, 90.0, 90.389, 90.0], "fractional_sites": "Bi 0.5483 0.7076 0.7187; F 0.8627 0.7828 0.9817; F 0.8461 0.0365 0.9748; F 0.6568 0.9009 0.0305; F 0.3690 0.7199 0.0111; F 0.1485 0.6050 0.9855; F 0.3459 0.4692 0.0314; F 0.8434 0.2226 0.8045; F 0.9460 0.2894 0.6797; F 0.0119 0.4120 0.7999; O 0.6015 0.0092 0.8594; O 0.3339 0.4198 0.8580; O 0.7009 0.7699 0.8346; O 0.3918 0.6765 0.8411; O 0.7982 0.5831 0.6962; O 0.6354 0.4461 0.7765; C 0.6823 0.8944 0.8780; C 0.3484 0.5575 0.8829; C 0.7661 0.4661 0.7411; C 0.7670 0.9023 0.9672; C 0.3020 0.5893 0.9792; C 0.8940 0.3444 0.7566"}, "gas": {"Bi(O2CCF3)3": {"search": "The learned potential OrbMol-v2 relaxed 32 shaken starts, with any groups turned, and no other isomer tried. DFT relaxed the shape that it has in the crystal's start, and the potential's lowest. The second ended lower, by 3.5 kJ/mol.", "ligand_atoms_at_bonding_distance": "Bi has 6 O", "dipole_D": 3.68, "symmetry_within_0.3_Å": {"symmetry_number": 1}, "lowest_modes_cm-1": "1i 4 12 22 23 33 66 91 93 104 113 123", "structure_Å": "Bi -0.707 -0.116 -0.713; F 2.572 2.947 1.016; F 0.848 4.307 1.006; F 1.072 2.841 2.625; F -3.088 -2.586 2.728; F -1.411 -1.700 3.847; F -3.272 -0.567 3.570; F 2.741 -2.550 -3.116; F 3.575 -0.526 -3.285; F 3.863 -1.674 -1.435; O -0.391 2.345 -0.366; O -2.152 0.304 1.290; O 0.734 0.770 0.741; O -1.053 -1.621 1.006; O 1.297 0.329 -2.150; O 1.022 -1.608 -1.068; C 0.457 2.006 0.484; C -1.844 -0.855 1.664; C 1.676 -0.832 -1.852; C 1.249 3.055 1.298; C -2.420 -1.431 2.981; C 2.992 -1.399 -2.439"}}}, "doubts": ["Some of these results are doubtful; see the notes after them."], "notes_on_the_results": {"doubts": ["Free Bi(O2CCF3)3 has 3 modes under 15 cm⁻¹ in size. Unless it's only a group's turning, such a mode swings too far in the harmonic model, and each may overstate the pressure two to four times."]}, "run_times": ["r²SCAN single point on a molecule, to choose its spin, in VASP (22 atoms): 64 s on 16 vCPUs (AMD EPYC).", "rev-vdW-DF2 relaxation of a crystal and its cell in VASP (88 atoms): 1,364 s on 16 vCPUs (AMD EPYC).", "rev-vdW-DF2 force constants of a crystal by finite differences in VASP, 6 runs (176 atoms): 3,597 to 5,189 s each on 16 vCPUs (AMD EPYC).", "phonons and free energies from the force constants, in Phonopy (88 atoms): 5 s on 4 vCPUs (AMD EPYC).", "single points on a crystal, up to r²SCAN+rVV10, in VASP (88 atoms): 324 s on 16 vCPUs (AMD EPYC).", "single points on a crystal, up to PBE0, in VASP (88 atoms): 2,643 s on 16 vCPUs (AMD EPYC).", "rev-vdW-DF2 single point on a molecule in its crystal's shape, in VASP (22 atoms): 139 s on 16 vCPUs (AMD EPYC).", "a search of a molecule's shapes, with the learned potential OrbMol-v2 (22 atoms): 74 s on 8 vCPUs (AMD EPYC).", "rev-vdW-DF2 relaxation of a molecule in VASP, 2 runs (22 atoms): 1,194 to 1,694 s each on 16 vCPUs (Intel Xeon).", "rev-vdW-DF2 force constants of a molecule by finite differences in VASP, 2 runs (22 atoms): 1,888 to 2,631 s each on 16 vCPUs (Intel Xeon).", "single points on a molecule, up to r²SCAN+rVV10, in VASP (22 atoms): 330 s on 16 vCPUs (Intel Xeon).", "single points on a molecule, up to PBE0, in VASP (22 atoms): 668 s on 16 vCPUs (AMD EPYC)."]}